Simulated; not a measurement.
{"formula": "NdPtSi", "space_group": "I4_1md", "property": "orbital make-up of the electronic states", "method": {"name": "r²SCAN, with Löwdin's projections of the states", "program": "our DFT code", "known_error": "In our tests on 61 crystals, our DFT code and VASP agreed within 0.05 eV on a centre and 1 point on a share nine times in ten, but another choice of orbitals often changes a share by 10 to 60% of itself, and typically moves a centre by 0.1 eV, or by 0.3 for an early metal's d and 0.7 for a metal's p."}, "notes": ["Our DFT code projects the states on free atoms' orbitals, made orthogonal by Löwdin's method, and our own script averages over energy, so counts and shares are approximate.", "A shell's centre is the mean energy of the middle 80% of its filled states, over all its element's atoms, and its marks are the means around their 10% and 90% points. Its count includes its share of the bonds, so a formally empty shell has one too.", "Energies are from the Fermi level, and states are counted down to −12 eV, or −17 for Nd 5d and Si 3p. A shell may have gaps between its marks, so its centre is a mean and needn't be a level. Weight in a distant band can pull a mark far out, and the centre too.", "Densities of states are of both spins, and are converged to about 5%, except beside narrow peaks and in dips. Those at the Fermi level are averaged over about 0.1 eV, so beside a steep edge they take in its tail.", "The rest of the states lies in shells that aren't named, such as most elements' outer s, or in no orbital, as between the atoms. Most metals' empty p shells aren't projected on, so their neighbours' counts and shares take in part of that weight.", "The d shell of Nd is wide enough to take in part of the neighbours' states, so its weight in the filled states and at the Fermi level can be too high.", "These states are calculated without spin–orbit coupling, which would split Pt 5d.", "The remaining notes are on the crystal's structure and ground state.", "Nd is calculated as trivalent, with its 4f electrons held in the core, so their moment and levels are left out. Its PAW file is pslibrary's, regenerated with an added f projector that was set by agreement with VASP.", "The ground state's values with spin–orbit coupling are our DFT code's without it, plus the changes that VASP finds in r²SCAN, since our DFT code can't add it with our PAW files that hold 4f electrons in the core."], "structure": {"cell": {"a": 4.218, "c": 14.387}, "sites": [["Nd", "4a", 0, 0, 0], ["Pt", "4a", 0, 0, 0.4119], ["Si", "4a", 0, 0, 0.5804]], "relaxed_in": "r²SCAN", "starting_structure": "a calculated one from the Materials Project"}, "values": {"filled_shells": {"Nd 5d": {"electrons_per_atom": 2.1, "centre_eV": -2.64, "lower_mark_eV": -7.0, "upper_mark_eV": -0.3}, "Pt 5d": {"electrons_per_atom": 9.0, "centre_eV": -3.87, "lower_mark_eV": -5.3, "upper_mark_eV": -2.2}, "Si 3p": {"electrons_per_atom": 3.0, "centre_eV": -2.96, "lower_mark_eV": -5.5, "upper_mark_eV": -0.5}}, "states_at_the_fermi_level_per_eV_per_atom": 0.66, "mean_states_per_eV_per_atom_in_ranges_from_the_fermi_level": {"−1.5 to 0 eV": 0.64, "−0.3 to 0 eV": 0.59, "0 to 0.3 eV": 0.65, "0 to 1.5 eV": 0.57}, "shares_at_the_fermi_level_percent": {"Nd 5d": 41, "Si 3p": 33, "Pt 5d": 16, "the rest": 11}, "states_at_the_fermi_level_per_eV_per_atom_of_its_element": {"Nd 5d": 0.82, "Pt 5d": 0.31, "Si 3p": 0.65}}, "ground_state": {"method": "r²SCAN", "program": "our DFT code", "energy_above_hull_meV_per_atom": 0, "magnetic_order_without_4f_moments": "none"}, "notes_on_the_results": {"notes": ["Within 1.5 eV of the Fermi level the density of states, per eV and atom and averaged over about 0.1 eV, is highest (0.74) at −0.95 eV. It stays above half of that from −1.63 to +1.38 eV. Within 1.5 eV of the Fermi level it is lowest (0.24) at the upper end of that range."]}, "run_times": {"this_property": ["Our DFT code, r²SCAN single point with density of states (6 atoms, 9×9×9 k-mesh, 16×16×16 k-mesh for the density of states): 21 s on 16 vCPUs (AMD EPYC)."]}}